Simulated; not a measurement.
{"pair": "Ge–Sr", "atomic_numbers": [32, 38], "series": ["Short-range repulsion between Ge and another atom", "Short-range repulsion between Sr and another atom"], "about": "The energy of two neutral atoms as they're pushed together, over that of the separate atoms in the same method. It sets how an ion scatters and slows in plasma etching, sputtering and implantation. Each value is that of the lowest electronic state found with the nuclei at rest. A real collision can be too fast to stay in that state, and can eject electrons, and in a solid the neighbours change the last few eV.", "method": "All-electron calculations in PySCF, spin-unrestricted, with scalar relativity (spin-free X2C), Gaussian nuclei, density fitting and no spin–orbit coupling. The basis is Dyall's uncontracted all-electron triple-zeta one, to which we added even-tempered diffuse functions, and d and f functions in its gaps. It has no counterpoise correction. Of the functionals, r²SCAN is the main one, and only ωB97M-V has a term for dispersion.", "search": "At each distance r²SCAN searched the spins and the numbers of filled σ, π, δ and φ orbitals, in the like double-zeta basis, with real orbitals and the symmetry C2v. It moved one electron at a time, tried the neighbouring distances' configurations and orbitals, and tried opposite spins on the two atoms. The other methods ranked up to twelve of its configurations within 2 eV of its lowest, in that basis. Its own lowest few and each of theirs were then run in the triple-zeta basis, where each method gives its lowest. They all start from r²SCAN's orbitals, so they can miss a state that it puts higher or lacks, as where Hartree–Fock would part the two spins further, or slide into another of the same symmetry. No solution's stability was tested, so one may be a saddle point, and too high. For each free atom, up to eight within 2 eV were run in every method. A d-block atom was also run from every high-spin filling of its s and d orbitals, and of their hybrids. Under about 100 eV, Hartree–Fock then made a like search of its own for the pair, and gives the lower of its two results. MP2 and CCSD(T) weren't run on that search's states.", "correlated_methods": "CCSD(T) is unrestricted MP2 in the triple-zeta basis, plus the difference between CCSD(T) and MP2 in the double-zeta one, without its highest empty orbitals. For the pair it's the lowest over the configurations that are lowest in r²SCAN, ωB97M-V or MP2. A run with an amplitude over 0.6 has broken down, and isn't counted, for the pair or for an atom. CCSD(T) also needs the same Hartree–Fock determinant in both bases. So under 100 eV it isn't given where a jump in the difference between their MP2 correlation energies suggests otherwise, as at about 0.2% of points. MP2 and CCSD(T) correlate the outer 24 of the 70 electrons, and are given only at distances where a gap still lies between those and the rest. In MP2 tests of four heavy pairs that freeze shallow shells, that raised the repulsion by up to 4% at 20 to 110 eV, and by up to 16% at a few eV.", "formulas": "ZBL, Kr–C and Molière aren't calculations of this pair. They're the general screened Coulomb formulas that simulators of sputtering and implantation use, with the last two on Firsov's screening length, as in SDTrimSP's manual (Mutzke et al., report IPP 2019-02).", "numerical_checks": "A sample of 89 pairs was searched again, about twice as widely. Atoms with open d shells are the hardest to search, and there is one such atom in 39 of those pairs, and two in 14. Of the sample's 1845 distances, the second search was over 0.05 eV lower at 5 (at worst by 0.08 eV, for Mg–La at 2.2 Å, or 4% of its energy of 2.11 eV), and the first at 4 (at worst by 0.12 eV, for Br–Zr at 2 Å, or 7.1% of its energy of -1.67 eV). At 24 test geometries of 12 pairs, a much finer grid, exact integrals on the same density, and dropping fewer nearly dependent functions each moved r²SCAN's repulsion by at most 0.004 eV, and at most 0.7%.", "lab_check": "This sort of pair hasn't been checked against measurements, which we have only for pairs of noble gases. Pairs of noble gases missed our check against 26 curves of 14 pairs, which were fitted to the scattering of fast beams between 1954 and 1974, and mostly come from one review (Leonas, Sov. Phys. Usp. 15, 266 (1973)). At the middles of those curves, from 0.4 to 78 eV, r²SCAN's closest approach is off by a mean 5.4% (the mark was 5%, the signed mean is +3.7% and the worst 13%), CCSD(T)'s by 5.4% and the ZBL formula's by 9.7%. In its changes between pairs, of a mean 0.61 Å, r²SCAN is off by 21% (the mark was a third), with the right sign in 219 of the 222 over 0.1 Å.", "free_atoms_in_r²SCAN": {"Ge": {"spin": 2, "highest_filled_level_eV": -4.69}, "Sr": {"spin": 0, "highest_filled_level_eV": -3.58}}, "energies_eV": [{"distance_Å": 0.3, "r²SCAN": 7844.1, "LDA": 7825.9, "PBE0": 7839.7, "ωB97M-V": 7845.2, "Hartree–Fock": 7851.0, "ZBL": 7940.1, "Kr–C": 7791.0, "Molière": 8134.0}, {"distance_Å": 0.35, "r²SCAN": 5278.4, "LDA": 5264.0, "PBE0": 5276.1, "ωB97M-V": 5280.5, "Hartree–Fock": 5287.3, "ZBL": 5353.8, "Kr–C": 5269.1, "Molière": 5735.1}, {"distance_Å": 0.4, "r²SCAN": 3681.5, "LDA": 3668.4, "PBE0": 3680.1, "ωB97M-V": 3684.0, "Hartree–Fock": 3693.5, "MP2": 3688.7, "CCSD(T)": 3689.8, "ZBL": 3734.2, "Kr–C": 3676.7, "Molière": 4173.7}, {"distance_Å": 0.45, "r²SCAN": 2622.6, "LDA": 2611.8, "PBE0": 2620.8, "ωB97M-V": 2624.4, "Hartree–Fock": 2630.0, "MP2": 2628.3, "CCSD(T)": 2628.7, "ZBL": 2676.2, "Kr–C": 2630.9, "Molière": 3107.1}, {"distance_Å": 0.5, "r²SCAN": 1928.9, "LDA": 1920.0, "PBE0": 1927.6, "ωB97M-V": 1930.7, "Hartree–Fock": 1935.4, "MP2": 1933.9, "CCSD(T)": 1934.2, "ZBL": 1961.0, "Kr–C": 1922.3, "Molière": 2352.2}, {"distance_Å": 0.6, "r²SCAN": 1080.4, "LDA": 1074.4, "PBE0": 1080.2, "ωB97M-V": 1082.5, "Hartree–Fock": 1086.2, "MP2": 1083.6, "CCSD(T)": 1084.1, "ZBL": 1109.1, "Kr–C": 1079.2, "Molière": 1396.5}, {"distance_Å": 0.7, "r²SCAN": 601.4, "LDA": 597.4, "PBE0": 601.6, "ωB97M-V": 603.4, "Hartree–Fock": 605.3, "MP2": 602.8, "CCSD(T)": 603.4, "ZBL": 661.0, "Kr–C": 638.4, "Molière": 856.5}, {"distance_Å": 0.8, "r²SCAN": 358.0, "LDA": 354.7, "PBE0": 358.4, "ωB97M-V": 359.6, "Hartree–Fock": 362.6, "MP2": 358.6, "CCSD(T)": 359.3, "ZBL": 409.6, "Kr–C": 392.6, "Molière": 537.0}, {"distance_Å": 0.9, "r²SCAN": 225.9, "LDA": 223.1, "PBE0": 226.4, "ωB97M-V": 227.3, "Hartree–Fock": 230.6, "MP2": 226.4, "CCSD(T)": 227.2, "ZBL": 261.5, "Kr–C": 248.7, "Molière": 342.3}, {"distance_Å": 1.0, "r²SCAN": 147.9, "LDA": 145.5, "PBE0": 148.5, "ωB97M-V": 149.3, "Hartree–Fock": 152.8, "MP2": 148.5, "CCSD(T)": 149.4, "ZBL": 171.2, "Kr–C": 161.0, "Molière": 220.9}, {"distance_Å": 1.1, "r²SCAN": 98.5, "LDA": 96.45, "PBE0": 99.08, "ωB97M-V": 99.78, "Hartree–Fock": 103.4, "MP2": 99.15, "CCSD(T)": 100.1, "ZBL": 114.5, "Kr–C": 106.0, "Molière": 144.1}, {"distance_Å": 1.2, "r²SCAN": 65.95, "LDA": 64.17, "PBE0": 66.51, "ωB97M-V": 67.12, "Hartree–Fock": 70.64, "MP2": 66.63, "CCSD(T)": 67.51, "ZBL": 78.03, "Kr–C": 70.7, "Molière": 94.72}, {"distance_Å": 1.3, "r²SCAN": 44.21, "LDA": 42.7, "PBE0": 44.74, "ωB97M-V": 45.29, "Hartree–Fock": 48.57, "MP2": 44.92, "CCSD(T)": 45.71, "ZBL": 54.09, "Kr–C": 47.64, "Molière": 62.71}, {"distance_Å": 1.4, "r²SCAN": 29.67, "LDA": 28.39, "PBE0": 30.18, "ωB97M-V": 30.67, "Hartree–Fock": 33.69, "MP2": 30.41, "CCSD(T)": 31.09, "ZBL": 38.08, "Kr–C": 32.37, "Molière": 41.77}, {"distance_Å": 1.5, "r²SCAN": 19.93, "LDA": 18.84, "PBE0": 20.42, "ωB97M-V": 20.87, "Hartree–Fock": 23.66, "MP2": 20.7, "CCSD(T)": 21.29, "ZBL": 27.2, "Kr–C": 22.13, "Molière": 27.96}, {"distance_Å": 1.6, "r²SCAN": 13.39, "LDA": 12.45, "PBE0": 13.85, "ωB97M-V": 14.27, "Hartree–Fock": 16.87, "MP2": 14.17, "CCSD(T)": 14.67, "ZBL": 19.69, "Kr–C": 15.22, "Molière": 18.8}, {"distance_Å": 1.8, "r²SCAN": 5.936, "LDA": 5.21, "PBE0": 6.359, "ωB97M-V": 6.731, "Hartree–Fock": 9.015, "MP2": 6.716, "CCSD(T)": 7.079, "ZBL": 10.68, "Kr–C": 7.291, "Molière": 8.599}, {"distance_Å": 2.0, "r²SCAN": 2.482, "LDA": 1.902, "PBE0": 2.861, "ωB97M-V": 3.189, "Hartree–Fock": 4.953, "MP2": 3.237, "CCSD(T)": 3.47, "ZBL": 6.025, "Kr–C": 3.541, "Molière": 3.982}, {"distance_Å": 2.2, "r²SCAN": 0.495, "LDA": 0.188, "PBE0": 0.929, "ωB97M-V": 1.436, "Hartree–Fock": 2.267, "MP2": 1.526, "CCSD(T)": 1.607, "ZBL": 3.508, "Kr–C": 1.738, "Molière": 1.862}, {"distance_Å": 2.4, "r²SCAN": -0.691, "LDA": -0.949, "PBE0": -0.379, "ωB97M-V": 0.091, "Hartree–Fock": 0.377, "MP2": -0.041, "CCSD(T)": 0.049, "ZBL": 2.093, "Kr–C": 0.86, "Molière": 0.878}, {"distance_Å": 2.6, "r²SCAN": -1.48, "LDA": -1.65, "PBE0": -1.179, "ωB97M-V": -0.729, "Hartree–Fock": -0.64, "MP2": -0.864, "CCSD(T)": -0.803, "ZBL": 1.272, "Kr–C": 0.429, "Molière": 0.417}], "closest_approach": {"about": "The turning point of a head-on collision with that energy in the centre-of-mass frame, by interpolating each method's energies.", "values": [{"energy_eV": 1, "distance_Å": {"r²SCAN": 2.138, "LDA": 2.092, "PBE0": 2.191, "ωB97M-V": 2.257, "Hartree–Fock": 2.322, "MP2": 2.26, "CCSD(T)": 2.269, "ZBL": 2.699, "Kr–C": 2.357, "Molière": 2.365}, "formulas'_errors_in_%_of_r²SCAN's_distance": {"ZBL": 26.2, "Kr–C": 10.2, "Molière": 10.6}, "of_the_methods_but_Hartree–Fock": {"spread_in_%_of_r²SCAN's_distance": 8.3, "against_ZBL": "all stop the atoms closer together"}}, {"energy_eV": 3, "distance_Å": {"r²SCAN": 1.961, "LDA": 1.917, "PBE0": 1.989, "ωB97M-V": 2.017, "Hartree–Fock": 2.138, "MP2": 2.022, "CCSD(T)": 2.042, "ZBL": 2.26, "Kr–C": 2.046, "Molière": 2.074}, "formulas'_errors_in_%_of_r²SCAN's_distance": {"ZBL": 15.2, "Kr–C": 4.3, "Molière": 5.8}, "of_the_methods_but_Hartree–Fock": {"spread_in_%_of_r²SCAN's_distance": 6.4, "against_ZBL": "all stop the atoms closer together"}}, {"energy_eV": 10, "distance_Å": {"r²SCAN": 1.672, "LDA": 1.652, "PBE0": 1.684, "ωB97M-V": 1.694, "Hartree–Fock": 1.766, "MP2": 1.693, "CCSD(T)": 1.704, "ZBL": 1.822, "Kr–C": 1.714, "Molière": 1.761}, "formulas'_errors_in_%_of_r²SCAN's_distance": {"ZBL": 9.0, "Kr–C": 2.5, "Molière": 5.3}, "of_the_methods_but_Hartree–Fock": {"spread_in_%_of_r²SCAN's_distance": 3.1, "against_ZBL": "all stop the atoms closer together"}}, {"energy_eV": 30, "distance_Å": {"r²SCAN": 1.397, "LDA": 1.386, "PBE0": 1.402, "ωB97M-V": 1.406, "Hartree–Fock": 1.432, "MP2": 1.404, "CCSD(T)": 1.409, "ZBL": 1.47, "Kr–C": 1.42, "Molière": 1.482}, "formulas'_errors_in_%_of_r²SCAN's_distance": {"ZBL": 5.2, "Kr–C": 1.6, "Molière": 6.1}, "of_the_methods_but_Hartree–Fock": {"spread_in_%_of_r²SCAN's_distance": 1.6, "against_ZBL": "all stop the atoms closer together"}}, {"energy_eV": 100, "distance_Å": {"r²SCAN": 1.096, "LDA": 1.091, "PBE0": 1.098, "ωB97M-V": 1.099, "Hartree–Fock": 1.109, "MP2": 1.098, "CCSD(T)": 1.1, "ZBL": 1.135, "Kr–C": 1.114, "Molière": 1.187}, "formulas'_errors_in_%_of_r²SCAN's_distance": {"ZBL": 3.5, "Kr–C": 1.6, "Molière": 8.3}, "of_the_methods_but_Hartree–Fock": {"spread_in_%_of_r²SCAN's_distance": 0.8, "against_ZBL": "all stop the atoms closer together"}}, {"energy_eV": 300, "distance_Å": {"r²SCAN": 0.837, "LDA": 0.835, "PBE0": 0.838, "ωB97M-V": 0.838, "Hartree–Fock": 0.841, "MP2": 0.838, "CCSD(T)": 0.838, "ZBL": 0.869, "Kr–C": 0.858, "Molière": 0.93}, "formulas'_errors_in_%_of_r²SCAN's_distance": {"ZBL": 3.8, "Kr–C": 2.5, "Molière": 11.1}, "of_the_methods_but_Hartree–Fock": {"spread_in_%_of_r²SCAN's_distance": 0.4, "against_ZBL": "all stop the atoms closer together"}}, {"energy_eV": 1000, "distance_Å": {"r²SCAN": 0.613, "LDA": 0.612, "PBE0": 0.613, "ωB97M-V": 0.614, "Hartree–Fock": 0.614, "MP2": 0.614, "CCSD(T)": 0.614, "ZBL": 0.619, "Kr–C": 0.614, "Molière": 0.668}, "formulas'_errors_in_%_of_r²SCAN's_distance": {"ZBL": 1.0, "Kr–C": 0.1, "Molière": 8.9}, "of_the_methods_but_Hartree–Fock": {"spread_in_%_of_r²SCAN's_distance": 0.3, "against_ZBL": "all stop the atoms closer together"}}, {"energy_eV": 3000, "distance_Å": {"r²SCAN": 0.4297, "LDA": 0.4291, "PBE0": 0.4296, "ωB97M-V": 0.4298, "Hartree–Fock": 0.4301, "MP2": 0.4299, "CCSD(T)": 0.4299, "ZBL": 0.4324, "Kr–C": 0.43, "Molière": 0.4562}, "formulas'_errors_in_%_of_r²SCAN's_distance": {"ZBL": 0.6, "Kr–C": 0.1, "Molière": 6.2}, "of_the_methods_but_Hartree–Fock": {"spread_in_%_of_r²SCAN's_distance": 0.2, "against_ZBL": "all stop the atoms closer together"}}]}, "momentum_transfer_cross_section": {"about": "The classical scattering integral of 1 − cos θ over the impact area, at that energy in the centre-of-mass frame, by our own quadrature. A calculated curve counts only where it's positive, so the pair's attraction is left out. The nuclear stopping is the energy that the moving atom loses to one at rest, integrated over the impact area, and so is that area times half its loss in a head-on collision. It's for the elements' mean masses, and leaves out electronic stopping.", "values": [{"energy_eV": 100, "area_Å²": {"r²SCAN": 4.42, "LDA": 4.37, "PBE0": 4.43, "ωB97M-V": 4.44, "Hartree–Fock": 4.54, "MP2": 4.43, "CCSD(T)": 4.45, "ZBL": 4.73, "Kr–C": 4.53, "Molière": 5.07}, "formulas'_errors_in_%_of_r²SCAN's_area": {"ZBL": 7.0, "Kr–C": 2.5, "Molière": 14.7}, "nuclear_stopping": {"Ge on Sr": {"energy_in_the_laboratory_eV": 183, "eV_Å²": {"r²SCAN": 401.0, "ZBL": 429.0}}, "Sr on Ge": {"energy_in_the_laboratory_eV": 221, "eV_Å²": {"r²SCAN": 483.0, "ZBL": 517.0}}}}, {"energy_eV": 300, "area_Å²": {"r²SCAN": 2.66, "LDA": 2.65, "PBE0": 2.67, "ωB97M-V": 2.67, "Hartree–Fock": 2.69, "MP2": 2.66, "CCSD(T)": 2.67, "ZBL": 2.85, "Kr–C": 2.77, "Molière": 3.22}, "formulas'_errors_in_%_of_r²SCAN's_area": {"ZBL": 6.9, "Kr–C": 4.2, "Molière": 20.9}, "nuclear_stopping": {"Ge on Sr": {"energy_in_the_laboratory_eV": 549, "eV_Å²": {"r²SCAN": 724.0, "ZBL": 774.0}}, "Sr on Ge": {"energy_in_the_laboratory_eV": 662, "eV_Å²": {"r²SCAN": 873.0, "ZBL": 934.0}}}}, {"energy_eV": 1000, "area_Å²": {"r²SCAN": 1.43, "LDA": 1.43, "PBE0": 1.43, "ωB97M-V": 1.44, "Hartree–Fock": 1.44, "MP2": 1.43, "CCSD(T)": 1.43, "ZBL": 1.5, "Kr–C": 1.48, "Molière": 1.75}, "formulas'_errors_in_%_of_r²SCAN's_area": {"ZBL": 5.0, "Kr–C": 3.0, "Molière": 22.3}, "nuclear_stopping": {"Ge on Sr": {"energy_in_the_laboratory_eV": 1829, "eV_Å²": {"r²SCAN": 1300.0, "ZBL": 1360.0}}, "Sr on Ge": {"energy_in_the_laboratory_eV": 2206, "eV_Å²": {"r²SCAN": 1570.0, "ZBL": 1650.0}}}}, {"energy_eV": 3000, "area_Å²": {"r²SCAN": 0.757, "LDA": 0.755, "PBE0": 0.756, "ωB97M-V": 0.757, "Hartree–Fock": 0.758, "MP2": 0.758, "CCSD(T)": 0.758, "ZBL": 0.767, "Kr–C": 0.757, "Molière": 0.879}, "formulas'_errors_in_%_of_r²SCAN's_area": {"ZBL": 1.3, "Kr–C": 0.0, "Molière": 16.1}, "nuclear_stopping": {"Ge on Sr": {"energy_in_the_laboratory_eV": 5487, "eV_Å²": {"r²SCAN": 2060.0, "ZBL": 2090.0}}, "Sr on Ge": {"energy_in_the_laboratory_eV": 6619, "eV_Å²": {"r²SCAN": 2480.0, "ZBL": 2520.0}}}}]}, "electronic_states": {"about": "In r²SCAN. The screening is the energy as a share of the bare nuclei's repulsion. The spin is the excess of electrons with one spin over those with the other, or 2S. Where S² is well over S(S + 1), the determinant mixes several spin states, and its spin needn't be the true ground state's. Other methods' spins are given where their lowest configuration's differs. A dipole is positive if the second atom's end is. The next configuration's energy is over the lowest's, and is given only where one that was run lies within 1 eV. It has to differ in its numbers of σ, π, δ or φ electrons, or of doubly filled orbitals.", "values": [{"distance_Å": 0.3, "screening": 0.134, "electrons": "28 σ, 30 π, 12 δ", "spin": 2, "S²": 2.0, "highest_filled_level_eV": -4.36, "dipole_D": 2.5, "starts_tried": 9}, {"distance_Å": 0.35, "screening": 0.106, "electrons": "28 σ, 30 π, 12 δ", "spin": 2, "S²": 2.01, "highest_filled_level_eV": -4.75, "dipole_D": 2.03, "starts_tried": 10}, {"distance_Å": 0.4, "screening": 0.0841, "electrons": "28 σ, 30 π, 12 δ", "spin": 2, "S²": 2.01, "highest_filled_level_eV": -2.19, "dipole_D": -1.69, "next_configuration_eV": 0.58, "starts_tried": 11}, {"distance_Å": 0.45, "screening": 0.0674, "electrons": "28 σ, 30 π, 12 δ", "spin": 2, "S²": 2.01, "highest_filled_level_eV": -3.55, "dipole_D": 2.61, "starts_tried": 14}, {"distance_Å": 0.5, "screening": 0.0551, "electrons": "28 σ, 30 π, 12 δ", "spin": 2, "S²": 2.01, "highest_filled_level_eV": -4.35, "dipole_D": 2.2, "starts_tried": 21}, {"distance_Å": 0.6, "screening": 0.037, "electrons": "30 σ, 30 π, 10 δ", "spin": 4, "S²": 6.01, "highest_filled_level_eV": -4.03, "dipole_D": 3.26, "starts_tried": 19}, {"distance_Å": 0.7, "screening": 0.024, "electrons": "30 σ, 30 π, 10 δ", "spin": 4, "S²": 6.02, "highest_filled_level_eV": -3.06, "dipole_D": 3.02, "spin_in_other_methods": {"MP2": 0, "CCSD(T)": 0}, "next_configuration_eV": 0.26, "starts_tried": 22}, {"distance_Å": 0.8, "screening": 0.0164, "electrons": "30 σ, 32 π, 8 δ", "spin": 0, "S²": 0.0, "highest_filled_level_eV": -3.67, "dipole_D": 4.87, "spin_in_other_methods": {"Hartree–Fock": 4}, "next_configuration_eV": 0.39, "starts_tried": 15}, {"distance_Å": 0.9, "screening": 0.0116, "electrons": "30 σ, 32 π, 8 δ", "spin": 0, "S²": 0.0, "highest_filled_level_eV": -3.72, "dipole_D": 5.28, "next_configuration_eV": 0.87, "starts_tried": 15}, {"distance_Å": 1.0, "screening": 0.00845, "electrons": "30 σ, 32 π, 8 δ", "spin": 0, "S²": 0.0, "highest_filled_level_eV": -3.75, "dipole_D": 5.58, "starts_tried": 15}, {"distance_Å": 1.1, "screening": 0.00619, "electrons": "30 σ, 32 π, 8 δ", "spin": 0, "S²": 0.0, "highest_filled_level_eV": -3.76, "dipole_D": 5.83, "starts_tried": 14}, {"distance_Å": 1.2, "screening": 0.00452, "electrons": "30 σ, 32 π, 8 δ", "spin": 0, "S²": 0.0, "highest_filled_level_eV": -3.74, "dipole_D": 6.07, "starts_tried": 14}, {"distance_Å": 1.3, "screening": 0.00328, "electrons": "30 σ, 32 π, 8 δ", "spin": 0, "S²": 0.0, "highest_filled_level_eV": -3.69, "dipole_D": 6.31, "starts_tried": 14}, {"distance_Å": 1.4, "screening": 0.00237, "electrons": "30 σ, 32 π, 8 δ", "spin": 0, "S²": 0.0, "highest_filled_level_eV": -3.62, "dipole_D": 6.55, "starts_tried": 14}, {"distance_Å": 1.5, "screening": 0.00171, "electrons": "30 σ, 32 π, 8 δ", "spin": 0, "S²": 0.0, "highest_filled_level_eV": -3.53, "dipole_D": 6.8, "starts_tried": 14}, {"distance_Å": 1.6, "screening": 0.00122, "electrons": "30 σ, 32 π, 8 δ", "spin": 0, "S²": 0.0, "highest_filled_level_eV": -3.42, "dipole_D": 7.05, "starts_tried": 14}, {"distance_Å": 1.8, "screening": 0.00061, "electrons": "30 σ, 32 π, 8 δ", "spin": 0, "S²": 0.0, "highest_filled_level_eV": -3.19, "dipole_D": 7.62, "next_configuration_eV": 0.87, "starts_tried": 16}, {"distance_Å": 2.0, "screening": 0.000284, "electrons": "30 σ, 32 π, 8 δ", "spin": 0, "S²": 0.0, "highest_filled_level_eV": -2.98, "dipole_D": 8.35, "spin_in_other_methods": {"Hartree–Fock": 2}, "next_configuration_eV": 0.18, "starts_tried": 19}, {"distance_Å": 2.2, "screening": 6.22e-05, "electrons": "31 σ, 31 π, 8 δ", "spin": 2, "S²": 2.01, "highest_filled_level_eV": -3.18, "dipole_D": 5.59, "next_configuration_eV": 0.38, "starts_tried": 17}, {"distance_Å": 2.4, "screening": -9.48e-05, "electrons": "32 σ, 30 π, 8 δ", "spin": 2, "S²": 2.59, "highest_filled_level_eV": -3.47, "dipole_D": 2.84, "next_configuration_eV": 0.17, "starts_tried": 18}, {"distance_Å": 2.6, "screening": -0.00022, "electrons": "32 σ, 30 π, 8 δ", "spin": 2, "S²": 2.57, "highest_filled_level_eV": -3.62, "dipole_D": 3.56, "next_configuration_eV": 0.28, "starts_tried": 20}]}, "convergence_with_the_basis": [{"distance_Å": 0.45, "r²SCAN_eV": {"double_zeta": 2648.5, "triple_zeta": 2622.6, "quadruple_zeta": 2620.6}, "triple_over_quadruple_in_%": 0.1}, {"distance_Å": 0.8, "r²SCAN_eV": {"double_zeta": 360.3, "triple_zeta": 358.0, "quadruple_zeta": 357.1}, "triple_over_quadruple_in_%": 0.3}, {"distance_Å": 1.4, "r²SCAN_eV": {"double_zeta": 29.88, "triple_zeta": 29.67, "quadruple_zeta": 29.51}, "triple_over_quadruple_in_%": 0.5}, {"distance_Å": 2.0, "r²SCAN_eV": {"double_zeta": 2.542, "triple_zeta": 2.482, "quadruple_zeta": 2.437}, "triple_over_quadruple_in_%": 1.8}], "against_VASP": {"about": "How close VASP's PAW files can come. These are other runs than those above: r²SCAN without spin and with Fermi smearing of 0.3 eV, for the pair and its atoms, so that both codes treat spin and occupations alike. The values are free energies. VASP had its PBE-made files, a cubic box of 11 Å and the stated cutoff. Its error is against PySCF with all electrons, and includes those of its frozen cores, its overlapping spheres, its cutoff and its box, and that of PySCF's basis. The box's reached 3.5% in tests with Cs, at 3 eV. VASP's error is given as a percentage only where the all-electron repulsion is over 3 eV. A null is a run that didn't converge or finish, as VASP's may not where its spheres overlap far.", "values": [{"distance_Å": 1.0, "all_electrons_eV": 147.8, "VASP_eV": {"Ge and Sr_sv at 400 eV": 108.7, "Ge_d and Sr_sv at 400 eV": 182.4, "Ge_sv_GW and Sr_sv_GW at 900 eV": 228.3}, "error_in_%": {"Ge and Sr_sv at 400 eV": -26.5, "Ge_d and Sr_sv at 400 eV": 23.4, "Ge_sv_GW and Sr_sv_GW at 900 eV": 54.4}}, {"distance_Å": 1.1, "all_electrons_eV": 98.44, "VASP_eV": {"Ge and Sr_sv at 400 eV": 77.81, "Ge_d and Sr_sv at 400 eV": 119.4, "Ge_sv_GW and Sr_sv_GW at 900 eV": 139.0}, "error_in_%": {"Ge and Sr_sv at 400 eV": -21.0, "Ge_d and Sr_sv at 400 eV": 21.3, "Ge_sv_GW and Sr_sv_GW at 900 eV": 41.2}}, {"distance_Å": 1.2, "all_electrons_eV": 65.89, "VASP_eV": {"Ge and Sr_sv at 400 eV": 56.17, "Ge_d and Sr_sv at 400 eV": 78.13, "Ge_sv_GW and Sr_sv_GW at 900 eV": 84.06}, "error_in_%": {"Ge and Sr_sv at 400 eV": -14.8, "Ge_d and Sr_sv at 400 eV": 18.6, "Ge_sv_GW and Sr_sv_GW at 900 eV": 27.6}}, {"distance_Å": 1.3, "all_electrons_eV": 44.14, "VASP_eV": {"Ge and Sr_sv at 400 eV": 40.64, "Ge_d and Sr_sv at 400 eV": 50.79, "Ge_sv_GW and Sr_sv_GW at 900 eV": 51.45}, "error_in_%": {"Ge and Sr_sv at 400 eV": -7.9, "Ge_d and Sr_sv at 400 eV": 15.1, "Ge_sv_GW and Sr_sv_GW at 900 eV": 16.6}}, {"distance_Å": 1.4, "all_electrons_eV": 29.59, "VASP_eV": {"Ge and Sr_sv at 400 eV": 29.13, "Ge_d and Sr_sv at 400 eV": 32.87, "Ge_sv_GW and Sr_sv_GW at 900 eV": 32.24}, "error_in_%": {"Ge and Sr_sv at 400 eV": -1.5, "Ge_d and Sr_sv at 400 eV": 11.1, "Ge_sv_GW and Sr_sv_GW at 900 eV": 8.9}}, {"distance_Å": 1.5, "all_electrons_eV": 19.84, "VASP_eV": {"Ge and Sr_sv at 400 eV": 20.52, "Ge_d and Sr_sv at 400 eV": 21.3, "Ge_sv_GW and Sr_sv_GW at 900 eV": 20.72}, "error_in_%": {"Ge and Sr_sv at 400 eV": 3.4, "Ge_d and Sr_sv at 400 eV": 7.4, "Ge_sv_GW and Sr_sv_GW at 900 eV": 4.4}}, {"distance_Å": 1.6, "all_electrons_eV": 13.27, "VASP_eV": {"Ge and Sr_sv at 400 eV": 14.16, "Ge_d and Sr_sv at 400 eV": 13.87, "Ge_sv_GW and Sr_sv_GW at 900 eV": 13.57}, "error_in_%": {"Ge and Sr_sv at 400 eV": 6.7, "Ge_d and Sr_sv at 400 eV": 4.5, "Ge_sv_GW and Sr_sv_GW at 900 eV": 2.2}}, {"distance_Å": 1.8, "all_electrons_eV": 5.743, "VASP_eV": {"Ge and Sr_sv at 400 eV": 6.253, "Ge_d and Sr_sv at 400 eV": 5.898, "Ge_sv_GW and Sr_sv_GW at 900 eV": 5.842}, "error_in_%": {"Ge and Sr_sv at 400 eV": 8.9, "Ge_d and Sr_sv at 400 eV": 2.7, "Ge_sv_GW and Sr_sv_GW at 900 eV": 1.7}}, {"distance_Å": 2.0, "all_electrons_eV": 2.099, "VASP_eV": {"Ge and Sr_sv at 400 eV": 2.291, "Ge_d and Sr_sv at 400 eV": 2.189, "Ge_sv_GW and Sr_sv_GW at 900 eV": 2.164}}, {"distance_Å": 2.2, "all_electrons_eV": 0.204, "VASP_eV": {"Ge and Sr_sv at 400 eV": 0.288, "Ge_d and Sr_sv at 400 eV": 0.264, "Ge_sv_GW and Sr_sv_GW at 900 eV": 0.259}}]}, "run_times": ["a free atom's levels in PySCF, in r²SCAN and then Hartree–Fock, to choose its frozen core, 2 runs (1 atoms): 3 s each on 16 vCPUs (AMD EPYC).", "all-electron runs of a free atom in PySCF: a search of its configurations in r²SCAN, and then LDA, PBE0, ωB97M-V, Hartree–Fock, MP2 and CCSD(T), 2 runs (1 atoms): 18 to 34 s each on 16 vCPUs (AMD EPYC).", "all-electron runs of the pair at each distance in PySCF: a search of its configurations in r²SCAN, and then LDA, PBE0, ωB97M-V, Hartree–Fock, MP2 and CCSD(T) (2 atoms): 2,257 s on 32 vCPUs (AMD EPYC).", "a search of the pair's configurations, in all-electron Hartree–Fock in PySCF (2 atoms): 2,361 s on 16 vCPUs (Intel Xeon).", "all-electron r²SCAN single points without spin in PySCF, of the pair and its atoms (2 atoms): 106 s on 16 vCPUs (AMD EPYC)."]}